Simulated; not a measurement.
{"series": "Ions by the loss of I from InCl₃₋ₙIₙ, in the gas", "what_changes": "the number of Cl ligands that I replaces, n", "about": "These values are gathered from the members' own records, and the series may have further members that aren't given here. A pair of members is compared in the methods that have both. The methods disagree on it if two put it in opposite orders, each by more than any stated margin, and it's otherwise too close to tell if one is within that margin. Signs are counted likewise. A percentage is null where the mean size is within the margin. Agreement between methods doesn't show that they're right.", "quantities": [{"quantity": "the threshold at 0 K of dissociative attachment, with the electron on what is lost, in eV", "methods_and_checks": ["A threshold is the least energy that an electron has to bring for the parts at rest, with no barrier or resonance calculated, and a negative one means that the step gives out energy. Single points in PySCF, in a triple-zeta basis with diffuse functions (quadruple zeta for CCSD(T)), on ωB97X-D3(BJ) structures, with a shared spin–orbit shift and, unless the value is vertical, zero-point energy. A member may never have been made. Each ion has the lowest form that any start reached. Other isomers weren't searched for, and may lie lower. Thresholds of attachment aren't checked against measurements."], "members": [{"member": "e⁻ + InCl2I → InCl2 + I⁻", "ωB97M-V": -0.36, "PBE0-D3(BJ)": -0.37, "r²SCAN-D4": -0.44, "B2GP-PLYP-D3(BJ)": -0.27, "CCSD(T)": -0.33}, {"member": "e⁻ + InClI2 → InClI + I⁻", "ωB97M-V": -0.4, "PBE0-D3(BJ)": -0.41, "r²SCAN-D4": -0.48, "B2GP-PLYP-D3(BJ)": -0.32, "CCSD(T)": -0.38}, {"member": "e⁻ + InI3 → InI2 + I⁻", "ωB97M-V": -0.43, "PBE0-D3(BJ)": -0.43, "r²SCAN-D4": -0.51, "B2GP-PLYP-D3(BJ)": -0.35, "CCSD(T)": -0.41}], "agreement": {"margin": 0.05, "all methods": {"on_each_member's_sign": {"agree": 3, "disagree": 0}, "on_each_pair's_order": {"agree": 1, "disagree": 0, "too_close_to_tell": 2}}, "PBE0-D3(BJ) against ωB97M-V": {"on_each_member's_sign": {"agree": 3, "disagree": 0}, "on_each_pair's_order": {"agree": 1, "disagree": 0, "too_close_to_tell": 2}, "mean_difference": -0.00667, "mean_absolute_difference_as_percent_of_the_mean_size": 1.7, "mean_absolute_difference_in_changes_between_members_as_percent_of_their_mean_size": null}, "r²SCAN-D4 against ωB97M-V": {"on_each_member's_sign": {"agree": 3, "disagree": 0}, "on_each_pair's_order": {"agree": 1, "disagree": 0, "too_close_to_tell": 2}, "mean_difference": -0.08, "mean_absolute_difference_as_percent_of_the_mean_size": 20.2, "mean_absolute_difference_in_changes_between_members_as_percent_of_their_mean_size": null}, "B2GP-PLYP-D3(BJ) against ωB97M-V": {"on_each_member's_sign": {"agree": 3, "disagree": 0}, "on_each_pair's_order": {"agree": 1, "disagree": 0, "too_close_to_tell": 2}, "mean_difference": 0.0833, "mean_absolute_difference_as_percent_of_the_mean_size": 21.0, "mean_absolute_difference_in_changes_between_members_as_percent_of_their_mean_size": null}, "CCSD(T) against ωB97M-V": {"on_each_member's_sign": {"agree": 3, "disagree": 0}, "on_each_pair's_order": {"agree": 1, "disagree": 0, "too_close_to_tell": 2}, "mean_difference": 0.0233, "mean_absolute_difference_as_percent_of_the_mean_size": 5.9, "mean_absolute_difference_in_changes_between_members_as_percent_of_their_mean_size": null}}}, {"quantity": "the threshold at 0 K of dissociative ionisation, in eV", "methods_and_checks": ["A threshold is the least energy that an electron has to bring for the parts at rest, with no barrier or resonance calculated, and a negative one means that the step gives out energy. Single points in PySCF, in a triple-zeta basis with diffuse functions (quadruple zeta for CCSD(T)), on ωB97X-D3(BJ) structures, with a shared spin–orbit shift and, unless the value is vertical, zero-point energy. A member may never have been made. Each ion has the lowest form that any start reached. Other isomers weren't searched for, and may lie lower. The check that follows covers only the members that are marked as within it. On 16 measured thresholds of dissociative ionisation (of halomethanes, three hydrides and three carbonyls), ωB97M-V is off by a mean of 0.25 eV (2.1%), which passes the limit of 3% that was set beforehand, as do its trends."], "members": [{"member": "e⁻ + InCl2I → InCl2⁺ + I + 2 e⁻", "ωB97M-V": 10.65, "PBE0-D3(BJ)": 10.74, "r²SCAN-D4": 10.8, "B2GP-PLYP-D3(BJ)": 10.77, "CCSD(T)": 10.73}, {"member": "e⁻ + InClI2 → InClI⁺ + I + 2 e⁻", "ωB97M-V": 10.23, "PBE0-D3(BJ)": 10.31, "r²SCAN-D4": 10.35, "B2GP-PLYP-D3(BJ)": 10.29, "CCSD(T)": 10.27}, {"member": "e⁻ + InI3 → InI2⁺ + I + 2 e⁻", "ωB97M-V": 9.89, "PBE0-D3(BJ)": 9.95, "r²SCAN-D4": 9.98, "B2GP-PLYP-D3(BJ)": 9.9, "CCSD(T)": 9.9}], "agreement": {"margin": 0.05, "all methods": {"on_each_member's_sign": {"agree": 3, "disagree": 0}, "on_each_pair's_order": {"agree": 3, "disagree": 0}}, "PBE0-D3(BJ) against ωB97M-V": {"on_each_member's_sign": {"agree": 3, "disagree": 0}, "on_each_pair's_order": {"agree": 3, "disagree": 0}, "mean_difference": 0.0767, "mean_absolute_difference_as_percent_of_the_mean_size": 0.7, "mean_absolute_difference_in_changes_between_members_as_percent_of_their_mean_size": 3.9}, "r²SCAN-D4 against ωB97M-V": {"on_each_member's_sign": {"agree": 3, "disagree": 0}, "on_each_pair's_order": {"agree": 3, "disagree": 0}, "mean_difference": 0.12, "mean_absolute_difference_as_percent_of_the_mean_size": 1.2, "mean_absolute_difference_in_changes_between_members_as_percent_of_their_mean_size": 7.9}, "B2GP-PLYP-D3(BJ) against ωB97M-V": {"on_each_member's_sign": {"agree": 3, "disagree": 0}, "on_each_pair's_order": {"agree": 3, "disagree": 0}, "mean_difference": 0.0633, "mean_absolute_difference_as_percent_of_the_mean_size": 0.6, "mean_absolute_difference_in_changes_between_members_as_percent_of_their_mean_size": 14.5}, "CCSD(T) against ωB97M-V": {"on_each_member's_sign": {"agree": 3, "disagree": 0}, "on_each_pair's_order": {"agree": 3, "disagree": 0}, "mean_difference": 0.0433, "mean_absolute_difference_as_percent_of_the_mean_size": 0.4, "mean_absolute_difference_in_changes_between_members_as_percent_of_their_mean_size": 9.2}}}, {"quantity": "the threshold at 0 K of dissociative attachment, with the electron on what remains, in eV", "methods_and_checks": ["A threshold is the least energy that an electron has to bring for the parts at rest, with no barrier or resonance calculated, and a negative one means that the step gives out energy. Single points in PySCF, in a triple-zeta basis with diffuse functions (quadruple zeta for CCSD(T)), on ωB97X-D3(BJ) structures, with a shared spin–orbit shift and, unless the value is vertical, zero-point energy. A member may never have been made. Each ion has the lowest form that any start reached. Other isomers weren't searched for, and may lie lower. Thresholds of attachment aren't checked against measurements."], "members": [{"member": "e⁻ + InCl2I → InCl2⁻ + I", "ωB97M-V": -0.75, "PBE0-D3(BJ)": -0.61, "r²SCAN-D4": -0.64, "B2GP-PLYP-D3(BJ)": -0.7, "CCSD(T)": -0.75}, {"member": "e⁻ + InClI2 → InClI⁻ + I", "ωB97M-V": -0.77, "PBE0-D3(BJ)": -0.64, "r²SCAN-D4": -0.66, "B2GP-PLYP-D3(BJ)": -0.7, "CCSD(T)": -0.77}, {"member": "e⁻ + InI3 → InI2⁻ + I", "ωB97M-V": -0.79, "PBE0-D3(BJ)": -0.65, "r²SCAN-D4": -0.68, "B2GP-PLYP-D3(BJ)": -0.7, "CCSD(T)": -0.79}], "agreement": {"margin": 0.05, "all methods": {"on_each_member's_sign": {"agree": 3, "disagree": 0}, "on_each_pair's_order": {"agree": 0, "disagree": 0, "too_close_to_tell": 3}}, "PBE0-D3(BJ) against ωB97M-V": {"on_each_member's_sign": {"agree": 3, "disagree": 0}, "on_each_pair's_order": {"agree": 0, "disagree": 0, "too_close_to_tell": 3}, "mean_difference": 0.137, "mean_absolute_difference_as_percent_of_the_mean_size": 17.7, "mean_absolute_difference_in_changes_between_members_as_percent_of_their_mean_size": null}, "r²SCAN-D4 against ωB97M-V": {"on_each_member's_sign": {"agree": 3, "disagree": 0}, "on_each_pair's_order": {"agree": 0, "disagree": 0, "too_close_to_tell": 3}, "mean_difference": 0.11, "mean_absolute_difference_as_percent_of_the_mean_size": 14.3, "mean_absolute_difference_in_changes_between_members_as_percent_of_their_mean_size": null}, "B2GP-PLYP-D3(BJ) against ωB97M-V": {"on_each_member's_sign": {"agree": 3, "disagree": 0}, "on_each_pair's_order": {"agree": 0, "disagree": 0, "too_close_to_tell": 3}, "mean_difference": 0.07, "mean_absolute_difference_as_percent_of_the_mean_size": 9.1, "mean_absolute_difference_in_changes_between_members_as_percent_of_their_mean_size": null}, "CCSD(T) against ωB97M-V": {"on_each_member's_sign": {"agree": 3, "disagree": 0}, "on_each_pair's_order": {"agree": 0, "disagree": 0, "too_close_to_tell": 3}, "mean_difference": 0.0, "mean_absolute_difference_as_percent_of_the_mean_size": 0.0, "mean_absolute_difference_in_changes_between_members_as_percent_of_their_mean_size": null}}}]}